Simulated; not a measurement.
{"formula": "Ba13Sr3", "space_group": "Amm2", "property": "orbital make-up of the electronic states", "method": {"name": "r²SCAN, with Löwdin's projections of the states", "program": "our DFT code", "known_error": "In our tests on 61 crystals, our DFT code and VASP agreed within 0.05 eV on a centre and 1 point on a share nine times in ten, but another choice of orbitals often changes a share by 10 to 60% of itself, and typically moves a centre by 0.1 eV, or by 0.3 for an early metal's d and 0.7 for a metal's p."}, "notes": ["Our DFT code projects the states on free atoms' orbitals, made orthogonal by Löwdin's method, and our own script averages over energy, so counts and shares are approximate.", "A shell's centre is the mean energy of the middle 80% of its filled states, over all its element's atoms, and its marks are the means around their 10% and 90% points. Its count includes its share of the bonds, so a formally empty shell has one too.", "Energies are from the Fermi level, and states are counted down to −17 eV. A shell may have gaps between its marks, so its centre is a mean and needn't be a level. Weight in a distant band can pull a mark far out, and the centre too.", "Densities of states are of both spins, and are converged to about 5%, except beside narrow peaks and in dips. Those at the Fermi level are averaged over about 0.1 eV, so beside a steep edge they take in its tail.", "The rest of the states lies in shells that aren't named, such as most elements' outer s, or in no orbital, as between the atoms. Most metals' empty p shells aren't projected on, so their neighbours' counts and shares take in part of that weight.", "The empty d shells of Ba and Sr are projected on for the shares, and not for the counts.", "The d shells of Ba and Sr are wide enough to take in part of the neighbours' states, so their weight at the Fermi level can be too high.", "These states are calculated without spin–orbit coupling, which would split Ba 5p."], "caution": "The crystal's structure or ground state is in some doubt; see the notes after the results.", "values": {"filled_shells": {"Ba 5p": {"electrons_per_atom": 6.0, "centre_eV": -14.71, "lower_mark_eV": -14.9, "upper_mark_eV": -14.6}}, "states_at_the_fermi_level_per_eV_per_atom": 0.4, "mean_states_per_eV_per_atom_in_ranges_from_the_fermi_level": {"−1.5 to 0 eV": 1.07, "−0.3 to 0 eV": 0.7, "0 to 0.3 eV": 0.86, "0 to 1.5 eV": 1.83}, "shares_at_the_fermi_level_percent": {"Ba 5d": 69, "Sr 4d": 12, "the rest": 20}, "states_at_the_fermi_level_per_eV_per_atom_of_its_element": {"Ba 5d": 0.33, "Sr 4d": 0.25}}, "structure": {"cell": {"a": 9.107, "b": 14.488, "c": 15.772}, "sites": [["Ba", "2a", 0, 0, 0.0002], ["Ba", "2a", 0, 0, 0.4917], ["Ba", "2b", 0.5, 0, 0.0001], ["Ba", "4c", 0.2511, 0, 0.7431], ["Ba", "4d", 0, 0.2473, 0.1645], ["Ba", "4e", 0.5, 0.2493, 0.1622], ["Ba", "8f", 0.2516, 0.2505, 0.4123], ["Sr", "2b", 0.5, 0, 0.4913], ["Sr", "4c", 0.2522, 0, 0.249]], "relaxed_in": "r²SCAN", "starting_structure": "a calculated one from the Alexandria database"}, "ground_state": {"method": "r²SCAN", "program": "our DFT code", "energy_above_hull_meV_per_atom": 0, "magnetic_order": "ferromagnetic", "kind_of_order_is_decided_in_this_method": false}, "notes_on_the_results": {"notes": ["Within 1.5 eV of the Fermi level the density of states, per eV and atom and averaged over about 0.1 eV, is highest (3.23) at +1.45 eV. Within 1.5 eV of the Fermi level it is lowest (0.40) at the Fermi level.", "The remaining notes are on the crystal's structure and ground state.", "The magnetic order is undecided, since no order with opposed spins was tried. DFT often gives a metal weak moments that the real one lacks, so this one's may not be real."]}, "run_times": {"this_property": ["Our DFT code, r²SCAN single point with density of states, 2 runs (16 atoms, 4×4×4 k-mesh, 288-point k-mesh for the density of states, spin-polarised): 21 to 25 min each on 16 vCPUs (AMD EPYC).", "Our DFT code, r²SCAN single point with density of states, 2 runs (16 atoms, 150 k-points, 288-point k-mesh for the density of states, spin-polarised): 13 min each on 32 vCPUs (AMD EPYC).", "Our DFT code, r²SCAN single point with density of states, with its SCF unconverged, 2 runs (16 atoms, 150 k-points, 288-point k-mesh for the density of states, spin-polarised): 16 to 24 min each on 16 vCPUs.", "Together these used 36 vCPU-hours.", "Of these, the runs added for the analysis of the shells (methods run: r²SCAN) used 18 vCPU-hours.", "Of these, the runs added for the analysis of the Fermi level (methods run: r²SCAN) used 19 vCPU-hours.", "A calculation may also rest on runs that weren't added for it."]}}